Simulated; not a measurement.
{"material": "amorphous SiO₂/largely crystalline HfO₂ with an oxide layer of 75% Lu and 25% Rb", "family": "dipole layers between amorphous silica and largely crystalline hafnia", "design": {"dopant": "Rb", "codopant": "Lu", "share": 75}, "added_cations_1e14_per_cm2": {"Lu": 5.44, "Rb": 1.81}, "method": "Learned potentials made this structure. NEP89 quenched the two films, and PET-MAD relaxed them, and then, with every mass set to 25 u, melted the middle of the stack at 5000 K, held it at 3200 K for 4.5 ps, cooled it to 1400 K in 9 ps and then to 100 K, and relaxed it. r²SCAN at 500 eV (PAW, Γ point, dipole correction) then relaxed it for up to 12 steps, towards 0.12 eV/Å. Atoms tagged 0 stayed where the potentials put them, and those tagged 2 moved as one body. The undoped stacks' and crystalline oxides' values were calculated beforehand in the DFT code, with the same PAW files. A threshold shift is the vacuum step of a blank, which is the same stack with a layer of HfO₂, less this stack's.", "check_against_measurements": "This method missed its check: for six elements, differences between mean shifts were 0.32 V off, where 0.25 was allowed and predicting no change gives 0.44. That supports a large change's direction, and not its size. The other quantities are unchecked. No measured shift was compared for Lu. No measured shift was compared for Rb.", "limits": "There is no silicon channel, gate metal or fixed charge, and the layer was put at the interface by hand. The potentials have no explicit long-range electrostatics. PET-MAD's energies favour large dipoles more than r²SCAN's do, so it probably exaggerates differences between layers. The slab's free faces can set its gap. The melt's height is fixed by an assumed volume for each oxide, which the added thickness mostly repeats.", "note": "This is one small glass. Its step scatters from glass to glass by 0.6 to 1.2 V, depending on the layer, so only the mean of many is a prediction. A state's shares are as the DFT code divides it among the atoms, and another division would give other shares.", "zero_of_the_shifts": "The blank only adds HfO₂ to HfO₂, which should shift nothing, yet its vacuum step lies 0.26 ± 0.05 V from that of the stack with no layer, for an unknown cause. So the zero of these shifts is unsure by about that much, and those from the blank were mostly more negative than the measured ones.", "threshold_shift_of_all_cells_V": {"mean": -0.663, "standard_error": 0.092, "cells": 127, "mean_from_the_stack_with_no_layer": -0.401}, "r2SCAN": {"vacuum_step_hafnia_less_silica_eV": -1.267, "slab_gap_eV": 4.167, "highest_filled_state_shares": {"Si": 0.03, "O": 0.87, "Hf": 0.0, "Rb": 0.0, "Lu": 0.09}, "lowest_empty_state_shares": {"Si": 0.0, "O": 0.41, "Hf": 0.59, "Rb": 0.0, "Lu": 0.0}, "threshold_shift_V": -0.339, "largest_force_left_eV_per_angstrom": 0.175, "dopants": {"Lu": {"effective_coordination_number": 5.14, "oxygen_bond_angstrom": 2.213, "share_of_its_oxygens_on_Si": 0.65, "share_of_its_oxygens_on_Hf": 0.46}, "Rb": {"effective_coordination_number": 5.1, "oxygen_bond_angstrom": 2.94, "share_of_its_oxygens_on_Si": 0.8, "share_of_its_oxygens_on_Hf": 0.3}}, "Si_O_Si_bridges": 40, "oxygens_on_one_Si": 16, "O_O_bonds": 0}, "structure_from_the_learned_potentials": {"cell_angstrom": [10.5, 10.5, 29.0], "elements": "Si Si O O Si O O Si O Si Si Si O O O O Si Si O O O O Si O O O O O Si O Si O O O O O Si O Si O Si O O O O O O O O O Si O Si Si Si Si O Si O O O O O Si Si O O O O O O Si O Hf O Hf O O O O O O O O O Hf O Hf Hf O O O O O O Hf Hf O Hf Hf O O O O O O Hf Hf O Hf Hf Hf O O Hf O Hf O O Hf O Hf O O Hf Hf O Hf O O O O O O Hf O O O O Hf O Hf O O Rb Lu O Lu O O Rb O O O Lu O O O O Lu Lu Lu", "tags": "011000010001101000101101010110100101011010111000000101110001111011010101222121111121211212211212111121122221112122212222222212112221112211221111111111111111111111", "positions_angstrom": [[4.136, 7.156, 6.221], [5.878, 8.465, 11.4], [6.187, 2.833, 9.827], [8.192, 3.64, 8.54], [0.783, 10.255, 5.873], [3.46, 0.611, 8.905], [5.888, 6.121, 8.44], [0.547, 2.188, 15.082], [10.328, 5.417, 7.818], [1.398, 2.364, 6.367], [1.23, 7.497, 5.792], [4.034, 0.095, 12.67], [10.237, 8.041, 11.523], [1.045, 3.868, 5.943], [3.472, 2.684, 10.352], [9.166, 0.664, 8.738], [3.33, 0.616, 7.298], [4.938, 7.411, 8.837], [0.23, 0.823, 15.894], [4.761, 0.127, 6.759], [4.302, 3.29, 15.286], [7.835, 4.049, 11.405], [5.347, 4.935, 7.418], [4.351, 1.582, 13.324], [4.253, 4.158, 8.327], [2.945, 0.347, 11.489], [7.31, 9.97, 6.974], [1.163, 6.536, 9.91], [8.789, 7.632, 10.834], [4.71, 5.647, 6.102], [7.825, 3.237, 10.068], [0.608, 2.029, 7.748], [0.932, 1.259, 5.238], [1.113, 1.27, 10.08], [3.703, 7.352, 7.78], [4.787, 7.651, 10.449], [5.804, 9.42, 7.042], [4.722, 4.864, 10.869], [7.272, 6.794, 13.301], [8.168, 1.87, 6.593], [10.324, 1.715, 9.182], [9.794, 10.191, 6.47], [8.258, 6.561, 11.97], [2.907, 4.048, 13.127], [2.299, 7.268, 12.185], [0.265, 6.257, 5.349], [1.03, 7.616, 7.422], [5.348, 8.243, 5.974], [2.071, 10.156, 6.892], [5.714, 8.797, 8.546], [7.937, 3.423, 6.966], [9.393, 2.497, 10.28], [8.584, 0.428, 7.216], [2.748, 1.271, 10.183], [4.719, 3.639, 9.868], [0.914, 6.808, 11.539], [6.418, 3.913, 6.789], [10.377, 4.962, 6.256], [2.784, 7.264, 5.364], [5.34, 9.892, 11.933], [7.437, 8.607, 10.847], [10.139, 2.571, 13.81], [6.868, 7.849, 17.177], [0.256, 6.779, 8.587], [3.44, 2.816, 13.96], [3.388, 9.668, 13.78], [2.973, 2.084, 6.668], [9.286, 7.305, 9.293], [0.846, 8.879, 5.022], [7.091, 5.341, 13.961], [8.918, 4.305, 6.011], [5.48, 8.69, 16.872], [3.627, 0.308, 23.914], [10.247, 7.306, 22.45], [6.113, 2.056, 22.15], [9.019, 5.669, 19.812], [6.11, 5.555, 22.158], [7.61, 7.692, 19.956], [2.576, 9.964, 16.683], [7.932, 0.203, 19.191], [9.316, 6.262, 17.844], [4.99, 8.833, 18.435], [0.861, 9.054, 22.158], [9.798, 3.859, 20.259], [0.859, 5.556, 22.164], [4.278, 5.293, 16.179], [2.446, 1.992, 17.694], [2.334, 2.057, 23.542], [0.622, 7.261, 18.048], [8.875, 3.805, 23.919], [8.836, 2.061, 21.955], [4.528, 7.506, 16.262], [10.158, 0.27, 20.416], [3.589, 2.063, 21.958], [10.155, 7.33, 20.262], [10.246, 3.806, 22.447], [8.974, 1.896, 19.748], [10.493, 1.987, 18.411], [1.092, 0.32, 17.77], [3.67, 1.966, 19.69], [6.111, 9.055, 22.155], [5.84, 7.369, 12.65], [7.769, 2.855, 18.515], [3.587, 9.054, 21.962], [3.625, 3.805, 23.917], [8.833, 5.555, 21.962], [2.333, 5.554, 23.547], [8.983, 9.204, 19.832], [9.631, 5.429, 14.863], [6.078, 3.738, 18.494], [2.332, 9.054, 23.546], [6.103, 7.005, 18.978], [8.875, 0.308, 23.909], [8.874, 7.306, 23.92], [7.582, 9.054, 23.543], [7.076, 5.288, 19.439], [10.25, 0.306, 22.442], [6.434, 3.804, 23.968], [3.584, 5.555, 21.96], [7.584, 2.057, 23.539], [3.624, 7.305, 23.915], [4.999, 0.306, 22.444], [6.436, 0.308, 23.968], [1.184, 3.804, 23.974], [1.224, 3.612, 18.033], [7.582, 5.554, 23.545], [4.992, 3.56, 20.265], [3.042, 5.666, 19.829], [1.186, 0.307, 23.968], [1.184, 7.308, 23.978], [6.434, 7.306, 23.971], [10.34, 9.174, 18.162], [2.342, 0.148, 19.448], [1.164, 7.233, 16.125], [4.996, 3.805, 22.443], [8.836, 9.052, 21.96], [4.92, 2.104, 18.052], [4.643, 7.233, 20.385], [0.862, 2.058, 22.155], [4.996, 7.304, 22.444], [1.096, 5.479, 18.932], [3.603, 9.162, 19.88], [4.735, 0.318, 20.372], [3.348, 6.17, 14.584], [0.216, 0.108, 12.506], [2.839, 8.33, 15.256], [0.386, 5.528, 12.382], [3.977, 1.186, 16.326], [6.248, 4.906, 16.755], [2.485, 4.798, 16.789], [8.208, 10.286, 16.02], [7.799, 7.774, 14.449], [4.461, 5.545, 18.404], [0.525, 3.48, 16.077], [7.996, 6.138, 15.94], [5.434, 10.078, 16.107], [2.176, 1.959, 14.644], [2.354, 7.604, 19.212], [2.471, 3.657, 19.727], [3.891, 5.901, 12.426], [9.151, 4.405, 13.003], [1.21, 5.328, 14.933]]}, "structure_after_r2SCAN": {"cell_angstrom": [10.5, 10.5, 29.0], "elements": "Si Si O O Si O O Si O Si Si Si O O O O Si Si O O O O Si O O O O O Si O Si O O O O O Si O Si O Si O O O O O O O O O Si O Si Si Si Si O Si O O O O O Si Si O O O O O O Si O Hf O Hf O O O O O O O O O Hf O Hf Hf O O O O O O Hf Hf O Hf Hf O O O O O O Hf Hf O Hf Hf Hf O O Hf O Hf O O Hf O Hf O O Hf Hf O Hf O O O O O O Hf O O O O Hf O Hf O O Rb Lu O Lu O O Rb O O O Lu O O O O Lu Lu Lu", "tags": "011000010001101000101101010110100101011010111000000101110001111011010101222121111121211212211212111121122221112122212222222212112221112211221111111111111111111111", "positions_angstrom": [[4.136, 7.156, 6.221], [6.018, 8.541, 11.314], [6.198, 2.779, 9.789], [8.192, 3.64, 8.54], [0.783, 10.255, 5.873], [3.46, 0.611, 8.905], [5.888, 6.121, 8.44], [1.042, 2.272, 14.976], [10.328, 5.417, 7.818], [1.398, 2.364, 6.367], [1.23, 7.497, 5.792], [4.263, 0.251, 12.506], [10.281, 7.965, 11.493], [1.045, 3.868, 5.943], [3.462, 2.696, 10.333], [9.166, 0.664, 8.738], [3.33, 0.616, 7.298], [4.938, 7.411, 8.837], [0.787, 0.924, 15.835], [4.761, 0.127, 6.759], [4.862, 3.381, 14.984], [7.804, 3.908, 11.482], [5.347, 4.935, 7.418], [4.655, 1.784, 12.953], [4.253, 4.158, 8.327], [3.011, 0.357, 11.476], [7.31, 9.97, 6.974], [1.293, 6.658, 9.82], [8.846, 7.624, 10.756], [4.71, 5.647, 6.102], [7.83, 3.209, 10.076], [0.608, 2.029, 7.748], [0.932, 1.259, 5.238], [1.112, 1.237, 10.091], [3.703, 7.352, 7.78], [4.849, 7.65, 10.472], [5.804, 9.42, 7.042], [4.827, 4.83, 10.834], [7.465, 6.838, 13.172], [8.168, 1.87, 6.593], [10.334, 1.703, 9.187], [9.794, 10.191, 6.47], [8.247, 6.486, 11.755], [3.109, 4.236, 13.13], [2.191, 7.058, 12.351], [0.265, 6.257, 5.349], [1.03, 7.616, 7.422], [5.348, 8.243, 5.974], [2.071, 10.156, 6.892], [5.714, 8.797, 8.546], [7.937, 3.423, 6.966], [9.41, 2.51, 10.263], [8.584, 0.428, 7.216], [2.74, 1.277, 10.174], [4.747, 3.599, 9.842], [0.916, 6.702, 11.43], [6.418, 3.913, 6.789], [10.377, 4.962, 6.256], [2.784, 7.264, 5.364], [5.497, 10.009, 11.706], [7.55, 8.657, 10.739], [10.511, 2.54, 13.771], [7.598, 8.023, 16.945], [0.256, 6.779, 8.587], [3.829, 2.966, 13.768], [3.801, 9.884, 13.746], [2.973, 2.084, 6.668], [9.322, 7.328, 9.224], [0.846, 8.879, 5.022], [7.286, 5.447, 13.952], [8.918, 4.305, 6.011], [6.208, 8.836, 16.607], [4.349, 0.444, 23.664], [10.968, 7.442, 22.2], [6.835, 2.192, 21.9], [9.657, 5.813, 19.575], [6.832, 5.691, 21.907], [8.294, 7.791, 19.696], [3.198, 10.054, 16.61], [8.586, 0.372, 19.011], [10.003, 6.35, 17.611], [5.692, 8.975, 18.17], [1.583, 9.19, 21.908], [10.485, 4.011, 20.021], [1.581, 5.692, 21.914], [4.959, 5.375, 15.903], [3.095, 2.103, 17.503], [3.056, 2.193, 23.292], [1.281, 7.397, 17.872], [9.597, 3.941, 23.669], [9.558, 2.197, 21.705], [5.261, 7.618, 16.045], [10.856, 0.411, 20.147], [4.311, 2.199, 21.708], [10.839, 7.458, 20.016], [10.968, 3.942, 22.197], [9.65, 2.056, 19.551], [11.157, 2.159, 18.226], [1.697, 0.444, 17.681], [4.372, 2.087, 19.442], [6.833, 9.191, 21.905], [6.017, 7.509, 12.615], [8.461, 2.971, 18.244], [4.309, 9.19, 21.712], [4.346, 3.941, 23.667], [9.555, 5.691, 21.712], [3.054, 5.69, 23.297], [9.623, 9.341, 19.593], [10.131, 5.505, 14.55], [6.761, 3.857, 18.28], [3.054, 9.19, 23.295], [6.778, 7.122, 18.692], [9.597, 0.444, 23.659], [9.596, 7.442, 23.67], [8.303, 9.19, 23.293], [7.735, 5.406, 19.224], [10.971, 0.442, 22.192], [7.156, 3.94, 23.718], [4.306, 5.691, 21.71], [8.305, 2.193, 23.289], [4.346, 7.441, 23.665], [5.721, 0.442, 22.194], [7.158, 0.444, 23.718], [1.906, 3.94, 23.724], [1.917, 3.756, 17.826], [8.303, 5.69, 23.295], [5.71, 3.667, 20.034], [3.741, 5.812, 19.59], [1.908, 0.443, 23.718], [1.906, 7.444, 23.728], [7.155, 7.442, 23.721], [10.983, 9.284, 17.98], [3.043, 0.311, 19.3], [1.772, 7.336, 15.944], [5.718, 3.941, 22.193], [9.557, 9.188, 21.71], [5.593, 2.244, 17.757], [5.358, 7.379, 20.129], [1.583, 2.194, 21.905], [5.718, 7.44, 22.194], [1.829, 5.617, 18.708], [4.32, 9.307, 19.622], [5.465, 0.456, 20.115], [3.945, 6.335, 14.412], [0.456, -0.18, 12.775], [3.469, 8.429, 15.185], [0.33, 5.282, 11.832], [4.519, 1.273, 16.082], [6.929, 5.016, 16.574], [3.159, 4.878, 16.525], [8.493, 11.525, 16.164], [8.217, 7.832, 14.163], [5.128, 5.658, 18.157], [1.081, 3.617, 15.906], [8.586, 6.308, 15.715], [6.063, 10.224, 15.848], [2.659, 2.048, 14.514], [3.052, 7.76, 18.978], [3.192, 3.795, 19.498], [4.099, 6.077, 12.27], [9.372, 4.287, 12.89], [1.751, 5.453, 14.736]]}, "run_times": ["melt and quench of 2 cells with the learned potential PET-MAD, 64 runs (162 atoms): 2,003 to 5,338 s each on 4 vCPUs (AMD EPYC, Intel Xeon).", "r²SCAN relaxation, 128 runs (162 atoms): 145 to 901 s each on 16 vCPUs (AMD EPYC, Intel Xeon).", "HSE06 single point, 4 runs (162 atoms): 586 to 920 s each on 16 vCPUs (AMD EPYC, Intel Xeon)."]}